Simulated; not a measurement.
{"formula": "Sr2Ti2As2OF2", "space_group": "I4/mmm", "property": "surface energy and band edges", "of": {"face": "(0 0 1)", "terminations": ["half a plane of Sr, with 2 F at 1.42 Å beneath it as cut", "half a plane of Sr, with As at 1.67 Å beneath it as cut"]}, "method": {"name": "r²SCAN on a slab", "program": "dft", "known_error": "We haven't tested such a face's values against measurement."}, "notes": ["Those differ slightly, which adds to the error of any difference between the runs, and can by itself fail a check.", "The slab was started in the crystal's magnetic order, and no other was tried at the face.", "The surface stress is rough: in our test on one face of a metal, it went from 0.8 to 1.9 N/m with the mesh and the thickness.", "The moments are sizes, for each element's outermost atoms, however deep those lie. Each is within a sphere whose radius is about 0.4 of its atom's shortest bond, so a change in that bond at the face changes the value by that alone.", "The cut leaves half of one plane on each side, and a face that ends in a whole plane can have very different values.", "The cut breaks 12.2 Sr–As (3.31 to 3.32 Å) and 12.2 Sr–F (2.47 Å) bonds per nm², besides 3.1 Sr–O (3.46 Å) contacts, for the two new faces together.", "The slab's two sides differ, so its energy and stress are their means, and any pair of numbers is in the order of the terminations.", "The slab's atoms weren't shaken in DFT, so any distortion that orders the orbitals at the face may have been missed. In our tests with a U on six faces whose ions have a choice of orbitals, shaking lowered two surface energies, by 12 and 23%.", "The slab is bare and stoichiometric. A learned potential (PET-OMat) chose its cut and starting positions, from which r²SCAN relaxed it, with its middle held. A reconstruction may have been missed.", "The remaining notes are on the crystal's structure and ground state.", "r²SCAN can choose the wrong magnetic order, or give one to a crystal that really has none."], "caution": "Some of these results are doubtful; see the notes after them.", "values": {"mean_surface_energy_J_per_m2": 1.04, "ionisation_energy_eV": null, "electron_affinity_eV": null, "mean_tensile_surface_stress_averaged_over_directions_N_per_m": -0.4, "outer_atoms_move_out_from_slab_middle_A": [{"Sr": -0.3}, {"Sr": -0.6}], "moment_within_spheres_of_topmost_atoms_μB": [{"Ti": 0.43}, {"Ti": 0.46}], "their_moment_within_spheres_in_the_crystal_μB": [{"Ti": 0.46}, {"Ti": 0.46}]}, "structure": {"cell": {"a": 4.048, "c": 19.511}, "sites": [["Sr", "4e", 0, 0, 0.1774], ["Ti", "4c", 0, 0.5, 0], ["As", "4e", 0, 0, 0.4081], ["O", "2a", 0, 0, 0], ["F", "4d", 0, 0.5, 0.25]], "relaxed_in": "r²SCAN", "starting_structure": "a calculated one from the Materials Project", "slab": {"atoms": 108, "thickness_A": 29.3, "surface_cell": {"a": 8.1, "b": 8.1, "gamma": 90.0}}}, "ground_state": {"method": "r²SCAN", "program": "dft", "energy_above_hull_meV_per_atom": 0, "magnetic_order": "antiferromagnetic"}, "notes_on_the_results": {"notes": ["The slab holds its electrons so weakly that some spill across the vacuum. So its levels are unreliable, and aren't given as values.", "The slab has next to no gap. That may be because its faces have states of their own or charge passes between them, but also because its d or f electrons have filled other orbitals than in the crystal, so all its values are doubtful.", "The remaining notes are on the crystal's structure and ground state.", "In its magnetic order, a distortion shifts atoms by up to 0.03 Å, which is averaged out in the structure that is given.", "Without a U, the gap in r²SCAN of a compound with moments on an open d shell can be several times too narrow."]}, "run_times": {"this_property": ["The learned potential PET-OMat, first guess at the structure, which DFT may not use (36 atoms): 9 s on 4 vCPUs (AMD EPYC).", "The learned potential PET-OMat, screening and relaxations of candidate slabs, 5 runs: from 41 s (at most 96 atoms, 1 face) to 2.8 min (at most 96 atoms, 6 faces) on 16 vCPUs (AMD EPYC), summing to 7.8 min.", "r²SCAN single point, 16 runs (spin-polarised): from 31 s (36 atoms, 4×4×4 k-mesh) to 12 min (108 atoms, 12 k-points, cell with vacuum) on 16 vCPUs (AMD EPYC), summing to 71 min.", "r²SCAN single point, 4 runs (108 atoms, spin-polarised, cell with vacuum): from 13 min to 65 min (both of those: 42 k-points) on 32 vCPUs, summing to 2.0 h.", "r²SCAN relaxation in a fixed cell, 6 runs (spin-polarised, cell with vacuum): from 5.0 min (72 atoms, 6 k-points, 7 steps) to 15 min (72 atoms, 9 k-points, 9 steps) on 16 vCPUs, summing to 58 min.", "r²SCAN relaxation in a fixed cell (108 atoms, 20 k-points, spin-polarised, cell with vacuum, 17 steps): 33 min on 32 vCPUs (AMD EPYC).", "r²SCAN single point with band energies, 4 runs (spin-polarised): from 12 s (36 atoms, 12 k-points, bands at 1 k-point) to 15 min (108 atoms, 12 k-points, bands at 17 k-points, cell with vacuum) on 16 vCPUs (AMD EPYC), summing to 30 min.", "HSE06 single point with band energies, 3 runs (36 atoms, 12 k-points, spin-polarised): from 97 s (bands at 4 k-points) to 2.2 min (bands at 11 k-points) on 32 vCPUs (AMD EPYC), summing to 5.9 min.", "PBEsol+U single point, 2 runs (36 atoms, 9 k-points, spin-polarised): 36 to 73 s each on 4 vCPUs (AMD EPYC).", "PBEsol+U search for the lowest filling of the orbitals (36 atoms, 9 k-points, spin-polarised, light settings): 7.5 min on 16 vCPUs (AMD EPYC).", "HSE06 single point with band energies (36 atoms, 12 k-points, bands at 4 k-points, spin-polarised): 11 min on 32 vCPUs (AMD EPYC).", "HSE06 single point, unfinished, 3 runs (72 atoms, spin-polarised, cell with vacuum): from 5.0 h (4 k-points) to 5.0 h (6 k-points) on 32 vCPUs (AMD EPYC), summing to 15 h.", "r²SCAN single point, 3 runs (spin-polarised, cell with vacuum): from 14 min (72 atoms, 12 k-points) to 74 min (72 atoms, 49 k-points) on 16 vCPUs (AMD EPYC), summing to 2.3 h.", "r²SCAN single point, 2 runs (108 atoms, 49 k-points, spin-polarised, cell with vacuum): 56 min to 1.7 h each on 32 vCPUs (AMD EPYC).", "r²SCAN relaxation in a fixed cell, 2 runs (72 atoms, spin-polarised, cell with vacuum): 26 min (9 k-points, 6 steps) and 61 min (25 k-points, 4 steps) on 16 vCPUs (AMD EPYC).", "r²SCAN relaxation in a fixed cell (108 atoms, 25 k-points, spin-polarised, cell with vacuum, 6 steps): 2.1 h on 32 vCPUs (AMD EPYC).", "r²SCAN single point with band energies (108 atoms, 49 k-points, bands at 13 k-points, spin-polarised, cell with vacuum): 93 min on 32 vCPUs (AMD EPYC).", "Together these used 879 vCPU-hours.", "These runs were for 4 cuts of its faces together."]}}